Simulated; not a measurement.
{"formula": "BaSrMgS3", "space_group": "Pnma", "property": "relaxed structure and formation energy", "method": {"name": "r²SCAN+rVV10", "program": "dft"}, "notes": ["A learned potential took the relaxation's first steps, and DFT finished it. No distortion of lower symmetry was looked for, except any that an order of spins or orbitals brings, so the crystal may be unstable against one.", "The hull is built from a list of measured and predicted phases of these elements, in the same method. Most of those were relaxed by a learned potential and then loosely by DFT, which in a few left the potential's cell as it was.", "A label such as S1 counts that element's sites, in the structure's order.", "Our list of phases has no other structure of this formula, so none was compared.", "The gap in r²SCAN+rVV10 is typically 20 to 30% too narrow, by our tests."], "structure": {"cell": {"a": 8.748, "b": 4.291, "c": 16.432}, "sites": [["Ba", "4c", 0.0827, 0.25, 0.2098], ["Sr", "4c", 0.2334, 0.25, 0.9541], ["Mg", "4c", 0.1175, 0.25, 0.6259], ["S", "4c", 0.0128, 0.25, 0.4049], ["S", "4c", 0.179, 0.25, 0.7725], ["S", "4c", 0.3689, 0.25, 0.5639]], "relaxed_in": "r²SCAN+rVV10", "before_relaxation": {"source": "a calculated one from the Open Quantum Materials Database", "space_group": "Pnma", "cell": {"a": 8.881, "b": 4.312, "c": 16.5}, "sites": [["Ba", "4c", 0.0801, 0.25, 0.2097], ["Sr", "4c", 0.2385, 0.25, 0.9552], ["Mg", "4c", 0.1207, 0.25, 0.6269], ["S", "4c", 0.0094, 0.25, 0.4045], ["S", "4c", 0.1812, 0.25, 0.7733], ["S", "4c", 0.3671, 0.25, 0.5631]]}}, "values": {"formation_energy_eV_per_atom": -2.17, "energy_above_hull_meV_per_atom": 43, "cohesive_energy_eV_per_atom": 4.71, "band_gap_eV": 2.71, "gap_is_direct": true, "least_direct_gap_eV": 2.71, "density_g_per_cm3": 3.72, "volume_Å3_per_atom": 25.7, "magnetic_order": "none", "dimensions_of_bonding": 3, "is_polar": false, "nearest_neighbours_Å": {"Mg–S": 2.42, "Sr–S": 2.94, "Ba–S": 3.15}, "neighbours": {"Ba": "7 S at 3.15 to 3.26 Å", "Sr": "7 S at 2.94 to 3.37 Å", "Mg": "4 S (1 at 2.42, 1 at 2.47 and 2 at 2.48 Å) [MgS₄ tetrahedron, angles 102 to 120°]", "S1": "2 Mg at 2.48 Å (120° apart), 3 Sr (2 at 3.19 and 1 at 3.37 Å) and 1 Ba at 3.26 Å", "S2": "1 Mg at 2.47 Å, 1 Sr at 3.02 Å and 4 Ba (2 at 3.15 and 2 at 3.16 Å)", "S3": "1 Mg at 2.42 Å, 3 Sr (2 at 2.94 and 1 at 3.20 Å) and 2 Ba at 3.24 Å"}, "shortest_distances_of_other_pairs_Å": {"Sr–Mg": 3.61, "Ba–Mg": 3.66}, "lowest_mixture_of_other_formulas": [{"formula": "BaS", "space_group": "Fm-3m", "share_of_atoms": 0.333, "formation_energy_eV_per_atom": -2.448, "structure_is_from": "the Materials Project"}, {"formula": "MgS", "space_group": "Fm-3m", "share_of_atoms": 0.333, "formation_energy_eV_per_atom": -1.699, "structure_is_from": "the Materials Project"}, {"formula": "SrS", "space_group": "Fm-3m", "share_of_atoms": 0.333, "formation_energy_eV_per_atom": -2.489, "structure_is_from": "the Materials Project"}], "energy_above_that_mixture_meV_per_atom": 43}, "notes_on_the_results": {"notes": ["Through its 7 S, Ba shares faces with 2 Ba, edges with 2 Ba, 5 Sr and 4 Mg, and corners with 4 Ba and 3 Sr. Through its 7 S, Sr shares edges with 5 Ba, 6 Sr and 3 Mg, and corners with 3 Ba and 4 Mg. Through its 4 S, Mg shares edges with 4 Ba and 3 Sr, and corners with 4 Sr and 2 Mg (Mg–S–Mg 120°).", "The formation energy is relative to bcc Ba, fcc Sr (ferromagnetic in r²SCAN+rVV10, unlike the real metal; the moments lower that metal by about 8 meV per Sr atom), hcp Mg and orthorhombic S₈.", "No moments survive from a start with parallel spins.", "The band gap is direct, at Γ."], "on_the_method": {"known_error": "On compounds with a large volume per atom in our tests, it missed measured formation enthalpies by 0.06 eV per atom and volumes by 1.7% on average. Its competing phases and elements may have used any of our builds. Put on one zero, their energies agreed within 0.13 meV per atom in nine of ten, but about one magnetic run in fifty ended in another state."}}, "run_times": {"relaxation_and_ground_state": ["The learned potential PET-MAD, first guess at the structure, which DFT may not use (24 atoms): 11 s on 4 vCPUs (AMD EPYC).", "r²SCAN+rVV10 single point (24 atoms, 16 k-points, spin-polarised): 29 s on 4 vCPUs (AMD EPYC).", "r²SCAN+rVV10 single point (24 atoms, 72 k-points): 13 s on 16 vCPUs (AMD EPYC).", "r²SCAN+rVV10 relaxation (24 atoms, 16 k-points, 5 steps): 13 s on 16 vCPUs (AMD EPYC).", "r²SCAN+rVV10 single point with band energies (24 atoms, 16 k-points, bands at 42 k-points): 17 s on 16 vCPUs (AMD EPYC).", "r²SCAN+rVV10 single point with band energies (24 atoms, 16 k-points, bands at 4 k-points): 15 s on 4 vCPUs (AMD EPYC).", "Together these used 15 vCPU-minutes."]}}